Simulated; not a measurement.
{"formula": "LaTcO4Br", "space_group": "C2/m", "property": "refractive index and optical absorption", "method": {"name": "r²SCAN by independent particles, moved to HSE06's gap, without excitons, local fields, phonons or spin–orbit coupling", "program": "dft", "known_error": "We have no test on magnets, and in our tests on 54 other crystals with direct gaps over 1.2 eV, it missed the refractive index measured below the gap by 3% on average."}, "notes": ["The onsets share the error of HSE06's gap. In our one test on a magnet of a 4d or 5d metal HSE06's gap was about 2 eV wider than the measured one, and in 44 magnetic insulators of 3d metals it missed by 0.7 eV on average.", "The remaining notes are on the crystal's structure and ground state.", "r²SCAN can choose the wrong magnetic order, or give one to a crystal that really has none."], "caution": "Some of these results are doubtful; see the notes after them.", "values": {"refractive_index_at_long_wavelengths": 2.02, "electronic_permittivity": 4.07, "refractive_index_at_589_nm": 2.05, "refractive_index_at_589_nm_by_polarisation": {"along b": 1.91, "at 22° from a": 2.09, "at 35° from c": 2.14}, "birefringence_at_long_wavelengths": 0.179, "birefringence_at_589_nm": 0.231, "abbe_number": null, "onset_of_direct_absorption_at_1_per_μm_eV": 1.86, "onset_above_band_gap_eV": 0.07, "onset_of_direct_absorption_at_10_per_μm_eV": 3.68, "direct_absorption_at_589_nm_per_μm": 0.43, "efficiency_of_an_ideal_solar_cell_0.5_μm_thick_by_direct_absorption_percent": 13.2}, "structure": {"cell": {"a": 10.866, "b": 7.383, "c": 7.1, "beta": 103.26}, "sites": [["La", "4i", 0.2276, 0, 0.1171], ["Tc", "4i", 0.3693, 0, 0.7246], ["O", "4i", 0.2885, 0, 0.4853], ["O", "4i", 0.468, 0, 0.2201], ["O", "8j", 0.1884, 0.3232, 0.1407], ["Br", "4i", 0.0193, 0, 0.7525]], "relaxed_in": "r²SCAN", "starting_structure": "a calculated one from the Alexandria database"}, "ground_state": {"method": "r²SCAN", "program": "dft", "energy_above_hull_meV_per_atom": 25, "magnetic_order": "antiferromagnetic", "kind_of_order_is_decided_in_this_method": false}, "notes_on_the_results": {"notes": ["Every transition is moved up by 1.28 eV, which makes the least direct gap 1.79 eV, as in HSE06. That is also its band gap.", "The transition across r²SCAN's least direct gap is forbidden or nearly so: its Kane energy 2|p|²/m is under 0.01 eV. No transition at that point up to 3.0 eV higher has a mean Kane energy of 1 eV.", "Some polarisation reaches 1 per μm at 1.83 eV, and each has done so by 2.60 eV. But they don't all reach it at once until 3.42 eV.", "Up to 9 eV, the mean ε₂, smoothed by 0.1 eV, has 5 peaks, of which the lowest in energy and the most prominent are 0.26 at 2.0 eV, 1.2 at 4.1 eV, 3.6 at 5.3 eV and 6.0 at 8.5 eV.", "Light of 589 nm lies above the direct gap, so the index there is the real part of a complex one, which we haven't tested and which can change fast with the wavelength. The mean index rises by 0.0136 from 656 to 486 nm, for an Abbe number of 77.7, which doesn't count, since the crystal absorbs at or near those wavelengths.", "Sunlight (AM1.5G) offers 19.9 mA/cm² above the band gap of 1.79 eV, of which a film 500 nm thick on a mirror, with no reflection at its front, absorbs 9.7. With only the radiative loss of a perfect absorber with that gap, a film's efficiency would be 13.2%. That is as uncertain as the absorption near the edge.", "The shift exceeds the gap that it corrects, so the strength of the absorption near the edge is uncertain. Where that absorption is strong, the index is uncertain too, even at long wavelengths. In a magnet one shift for all transitions is crude, and those within an ion's own shell, which colour many such crystals, are missing. r²SCAN misplaces the f levels of La, so the transitions from or to them are unreliable.", "The remaining notes are on the crystal's structure and ground state.", "The magnetic order is undecided, since the lowest states are too close to rank with confidence.", "The gap depends on the order: in r²SCAN and on the same k-points, another state, with a net moment of 1.0 μB per formula unit, has a gap that is 0.16 eV narrower.", "Without a U, the gap in r²SCAN of a compound with moments on an open d shell can be several times too narrow."]}, "run_times": {"this_property": ["HSE06 single point with band energies (28 atoms, 16 k-points, bands at 3 k-points, spin-polarised): 31 s on 16 vCPUs (AMD EPYC).", "r²SCAN single point with independent-particle optics (28 atoms, 72 k-points, 289 bands, k·p interpolation between the k-points, spin-polarised): 3.9 min on 16 vCPUs (Intel Xeon).", "r²SCAN single point with independent-particle optics (28 atoms, 72 k-points, 1 k-point for the optics, 107 empty bands, spin-polarised): 27 s on 16 vCPUs (AMD EPYC).", "Together these used 78 vCPU-minutes."]}}